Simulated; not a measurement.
{"formula": "Ba2AuAl3", "space_group": "Fmmm", "property": "Mössbauer parameters", "of": {"nucleus": "197Au"}, "method": {"name": "r²SCAN", "program": "dft", "known_error": "Those of linear gold(I) were 11 to 38% too small, and those of square-planar gold(III) up to 1.9 mm/s off, most of all where the measured one is near zero."}, "notes": ["Spin–orbit coupling is left out, which can move the gradients at and beside Au. In our tests it moved some heavy elements' by next to nothing, and Bi's in Bi₂Se₃ by over half.", "The line was fitted to shifts from −1.47 to +2.45 mm/s, so one outside that range may be further off."], "structure": {"cell": {"a": 9.064, "b": 10.347, "c": 15.589}, "sites": [["Ba", "8f", 0.25, 0.25, 0.25], ["Ba", "8h", 0, 0.2421, 0], ["Au", "8i", 0, 0, 0.1659], ["Al", "8i", 0, 0, 0.3308], ["Al", "16n", 0.2491, 0, 0.0849]], "relaxed_in": "r²SCAN", "starting_structure": "a calculated one from the Alexandria database"}, "values": {"sites": {"Au": {"isomer_shift_mm_per_s": null, "quadrupole_splitting_mm_per_s": 3.72, "Vzz_1e21_V_per_m2": 35.0, "asymmetry": 0.05, "Vzz_axis": "along b"}}}, "ground_state": {"method": "r²SCAN", "program": "dft", "energy_above_hull_meV_per_atom": 100, "magnetic_order": "none"}, "notes_on_the_results": {"notes": ["The parameters are for atoms at rest. Velocities are for the γ ray of 77.3 keV. The splitting has the sign of eQVzz, for the ground level's tabulated quadrupole moment Q of +547 mb (Stone, IAEA, INDC(NDS)-0833, 2021).", "At Au the isomer shift comes out as +5.47 mm/s.", "By Löwdin's projections in the DFT code, Au's d orbitals hold 9.63 electrons, and dxy + dx²−y² − (dxz + dyz)/2 − dz² is −0.07, with z along the axis of Vzz. These counts move charge from anions to cations, so they compare only between sites with like neighbours, and to about 0.03 electron. A positive imbalance makes Vzz more positive, but uneven p orbitals, which aren't counted, often outweigh it.", "The isomer shift is against a source in Pt, from the density at the nucleus by a straight line that is fitted to the measured shifts of 12 sites. It misses those by nearly a fifth of their range, so the shift isn't given as a value."]}, "run_times": {"this_property": ["r²SCAN single point with electric field gradients (12 atoms, 480 k-points): 1.8 min on 4 vCPUs (Intel Xeon).", "r²SCAN single point with electric field gradients on a coarser k-mesh as a check (12 atoms, 245 k-points): 28 s on 4 vCPUs (Intel Xeon).", "r²SCAN single point (12 atoms, 245 k-points): 13 s on 16 vCPUs (AMD EPYC).", "Together these used 13 vCPU-minutes."]}}